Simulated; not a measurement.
{"formula": "Ni2WSe4", "space_group": "I-42m", "property": "one free layer's structure and bands, and the energy to peel it off the crystal", "method": {"name": "r²SCAN+rVV10", "program": "dft", "known_error": "Layers with moments or a Hubbard U are all but untested against measurement, and in our tests of r²SCAN+rVV10 on others its exfoliation energies lay within the wide scatter of measurements for three crystals and 35% under the one measurement for a fourth, and of gapless layers only graphene has been compared, whose work function it put 0.3 eV too low."}, "notes": ["The layer's values leave out spin–orbit coupling.", "The free layer keeps the order of spins that it has within the crystal, though the crystal as a whole is antiferromagnetic, and no other was tried.", "r²SCAN can give a metal moments that the real one lacks, so the layer's may be false, and so may the bands that it has with them.", "The shortest contact between the crystal's layers is Se–Se.", "The layer was relaxed with about 14 Å of vacuum between its images, keeping its symmetry, and wasn't tested for distortions or unstable vibrations. Its cell is converged to about 0.3% by its stress, with any steps made between relaxations in fixed cells.", "The space group and the ground state are the bulk crystal's, as are the sizes of the errors in the later notes, though their warnings about the method hold for the layer too.", "The remaining notes are on the crystal's structure and ground state.", "Without a U, r²SCAN+rVV10 can turn an insulating sulfide or selenide with moments into a metal, as r²SCAN did GaV₄S₈ in our tests, though most such metals had no gap in HSE06 either.", "r²SCAN+rVV10 can give a metal moments that are too large, or that the real one lacks, and can choose the wrong order."], "structure": {"free_layer": {"layer_group_in_its_standard_setting": "p-42m", "cell": {"a": 5.47, "b": 5.47, "gamma": 90.0}, "columns": ["element", "x", "y", "height_Å", "moment_within_its_sphere_μB"], "atoms": [["Ni", 0.0, 0.5, 0.0, 0.7], ["Ni", 0.5, 0.0, 0.0, 0.7], ["W", 0.0, 0.0, 0.0, -0.1], ["Se", 0.2525, 0.7475, -1.333, 0.1], ["Se", 0.7475, 0.2525, -1.333, 0.1], ["Se", 0.2525, 0.2525, 1.333, 0.1], ["Se", 0.7475, 0.7475, 1.333, 0.1]], "relaxed_in": "r²SCAN+rVV10"}, "bulk_crystal": {"cell": {"a": 5.47, "c": 10.568}, "sites": [["Ni", "4c", 0, 0.5, 0], ["W", "2a", 0, 0, 0], ["Se", "8i", 0.2471, 0.2471, 0.374]], "relaxed_in": "r²SCAN+rVV10", "starting_structure": "a calculated one from the Alexandria database"}}, "values": {"exfoliation_energy_meV_per_Å2": 21.0, "exfoliation_energy_meV_per_atom": 90, "layer_band_gap_eV": 0.0, "layer_states_at_fermi_level_per_eV_per_atom": 0.54, "layer_gap_of_one_spin_eV": 1.4, "layer_work_function_eV": 4.94, "layer_magnetic_order": "ferromagnetic", "layer_net_moment_μB_per_formula_unit": 2.0, "layer_thickness_between_outermost_nuclei_Å": 2.67, "layer_strain_when_freed_percent": 0.0, "layer_spacing_in_the_crystal_Å": 5.28, "shortest_contact_between_layers_Å": 3.79}, "ground_state": {"method": "r²SCAN+rVV10", "program": "dft", "energy_above_hull_meV_per_atom": 133, "magnetic_order": "antiferromagnetic"}, "notes_on_the_results": {"notes": ["The layer is a half-metal, whose Fermi level lies in the gap of one spin."]}, "run_times": {"this_property": ["r²SCAN+rVV10 single point, 4 runs (14 atoms, 700 k-points, spin-polarised): 41 s to 4.7 min each on 16 vCPUs (AMD EPYC), summing to 8.0 min.", "r²SCAN+rVV10 single point, 2 runs (7 atoms, 100 k-points, spin-polarised, cell with vacuum): 36 to 37 s each on 4 vCPUs (AMD EPYC).", "r²SCAN+rVV10 relaxation in a fixed cell, 2 runs (7 atoms, 100 k-points, spin-polarised, cell with vacuum): 14 s (3 steps) and 18 s (4 steps) on 16 vCPUs (AMD EPYC).", "r²SCAN+rVV10 single point with band energies, 2 runs (7 atoms, 100 k-points, spin-polarised, cell with vacuum): 15 s (bands at 15 k-points) and 28 s (bands at 69 k-points) on 16 vCPUs (AMD EPYC).", "Together these used 2.5 vCPU-hours."]}}